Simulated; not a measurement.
{"property": "XPS core-level shifts at a defect", "host": "silicon", "formula": "Si", "space_group": "Fd-3m", "defect": "an interstitial O next to an interstitial O", "symbol": "O_i–O_i(0)", "charge": 0, "series": ["Core-level shifts of O in silicon", "Core-level shifts of the host's atoms around an interstitial guest next to an interstitial O in silicon"], "method": "Every value is calculated by DFT, and not measured, in the plane-wave PAW program VASP 6.6.1. The cell has 216 sites, on a lattice from r²SCAN in our DFT code, with one mean-value k-point, a cutoff of 410 eV and the PAW files O and Si_GW. The start is the lowest state of this charge in an earlier search of many sites, shapes and spins, in r²SCAN and HSE06. Its relaxation is in the meta-GGA r²SCAN, as a closed shell. That state's bonds, charges and core levels are used to choose at most three atoms, within 5.5 Å of the defect. On that structure, r²SCAN, the screened hybrid HSE06 and the GGA PBEsol give each one's binding energy as the difference of two total energies (ΔSCF), without and with a whole core hole. Its electron leaves the cell, the valence electrons relax, and the atoms and the other core electrons are held. The hole has no spin, and there is no spin–orbit coupling. Such an energy holds a constant of the PAW file, so only its shift is given, from a reference in the same supercell. Our own code aligns each cell with the perfect one by its far atoms' core levels, and takes out the potential of a charged defect's images, as Kumagai and Oba's point charges (Phys. Rev. B 89, 195205) in the crystal's calculated static permittivity. The warm-ups start from neutral atoms' density, which in a charged cell draws a harmless warning from VASP's mixer (BRMIX).", "definitions": "A positive shift is to a higher binding energy. It's that between two peaks of one sample, with one Fermi level, in the limit of few defects. A defect that moves the Fermi level also moves all the peaks together, which isn't counted. A charged defect's own potential is counted, with no screening by free carriers or by a nearby defect of the other sign. The initial-state part is from the Kohn–Sham core level in the ground state, and the screening part is the rest, which is negative where the electrons screen the hole better than at the reference. The final state is the one that an SCF with a closed shell reached, and there are no satellites, widths or intensities. Few atoms lie beside a dilute defect, so a shift doesn't show that its peak could be seen. A small v is a vacancy.", "lab_check": "This method missed its lab check, whose mark was a mean miss of 25%. On 36 shifts of a host's atom with one or two known bonds changed, r²SCAN's mean miss was 0.63 eV, or 56% of the measured shifts' mean size (59% in HSE06 and 52% in PBEsol). Of the 34 that were measured at 0.3 eV or more, it gave 33 the right sign and 1 almost no shift, but it gave the smaller shift of Si–H in silicon the wrong sign. All are lines of O, C, Si, Ge or As, so no metal's line was checked, and none was measured at a lone defect in a bulk crystal. They are of the same bond at a surface, at an interface or in a film, where its strain, screening and charge differ. Our shift was too large in 13 of the 14 where our defect was charged (mostly O–H), and too small in 15 of the 22 where it was neutral. On 6 shifts between two forms of a guest, mostly in heavily doped or implanted samples, r²SCAN's mean miss was 2.55 eV (89%), with every sign right. Most of that miss is from two shifts in SiO₂ between forms of opposite charge, which it made about 2.5 times too large.", "known_error": "In our tests in r²SCAN, a cell about twice as large moved 35 shifts at 16 charged defects by a mean 0.02 eV (1.5% of their mean size) and at most 0.08, and 12 shifts at 6 neutral ones by a mean 0.04 eV (6%) and at most 0.15, at a deep defect in silicon. A cutoff of 600 eV with harder PAW files for the light elements moved 20 shifts by a mean 0.01 eV (0.7%). Like atoms' core levels in the perfect cells differ by up to 0.04 eV, and mostly by under 0.01, so a shift of under 0.1 eV means little. Searching 61 defects again, with three times the random moves, found a lower state at 7 of their 183 stable charges (4%).", "notes": ["With one k-point, atoms that should be alike beside a deep defect in silicon can differ in their places and shifts, and the most shifted of them is the one given. ", "In our tests on a few gas molecules, the frozen core of this PAW file for Si made Si 2p shifts about 10% larger than all-electron ΔSCF's in PySCF with bonds to F or Cl, and about 20% with bonds to O.", "In the lab check, r²SCAN gave this defect's Si with 2 O at 1.62 Å and 2 Si at 2.30 Å a 2p shift of +1.10 eV from the host's mean line."], "lines": [{"line": "O 1s", "atom": "O1", "which": "the defect's own O", "neighbours_in_r²SCAN": "2 Si at 1.62 to 1.64 Å", "against": "the line of O_i(0) in the same crystal", "shift_eV": {"r²SCAN": 0.23, "HSE06": 0.25, "PBEsol": 0.2}, "agreement_between_methods": "The three methods agree on the sign. They span 0.05 eV, or 22% of their mean size.", "parts_in_r²SCAN_eV": {"initial_state": 0.28, "screening": -0.05}, "alignment_and_images_included_in_r²SCAN_eV": 0.01, "reference_sites_in_r²SCAN": [{"neighbours": "2 Si at 1.61 Å"}]}, {"line": "O 1s", "atom": "O2", "which": "the defect's own O", "neighbours_in_r²SCAN": "2 Si at 1.62 to 1.65 Å", "against": "the line of O_i(0) in the same crystal", "shift_eV": {"r²SCAN": 0.02, "HSE06": 0.04, "PBEsol": 0.04}, "agreement_between_methods": "The three methods agree that it's within 0.1 eV of zero. They span 0.02 eV.", "parts_in_r²SCAN_eV": {"initial_state": 0.05, "screening": -0.03}, "alignment_and_images_included_in_r²SCAN_eV": 0.01, "reference_sites_in_r²SCAN": [{"neighbours": "2 Si at 1.61 Å"}]}, {"line": "Si 2p", "atom": "Si3", "which": "the Si whose bonds the defect changes most, or one of several such, which is on or near a site of its own, 1.6 Å from the nearest part of the defect", "neighbours_in_r²SCAN": "2 O at 1.62 Å and 2 Si at 2.30 Å", "against": "the line of Si in the perfect crystal", "shift_eV": {"r²SCAN": 1.1, "HSE06": 1.05, "PBEsol": 0.94}, "agreement_between_methods": "The three methods agree on the sign. They span 0.16 eV, or 16% of their mean size.", "parts_in_r²SCAN_eV": {"initial_state": 0.45, "screening": 0.65}, "alignment_and_images_included_in_r²SCAN_eV": 0.03, "reference_sites_in_r²SCAN": [{"neighbours": "4 Si at 2.36 Å"}]}], "structure_in_r²SCAN": {"shape": "One O lies between the sites, with 2 Si at 1.62 to 1.64 Å. One O lies between the sites, with 2 Si at 1.62 to 1.65 Å. Those two atoms are 2.48 Å apart.", "largest_force_eV_per_Å": 0.02, "triplet_above_the_closed_shell_at_this_structure_and_k_point_eV": 1.12, "nearest_and_most_shifted_atoms": {"columns": "atom, x, y and z (Å from the defect's middle), and initial-state shift (eV; O 1s and Si 2p) from its own site in the perfect crystal, or for one of the defect's own atoms from its reference", "rows": ["O1 0.496 -0.809 -0.799 +0.28", "O2 -0.495 0.809 0.800 +0.05", "Si3 -0.956 -0.298 -0.292 +0.45", "Si4 1.153 -1.870 -1.863 +0.36", "Si5 0.982 1.328 1.333 +0.33", "Si6 -0.421 2.629 2.637 -0.24", "Si7 -2.015 1.064 -1.816 -0.29", "Si8 2.365 -3.161 -0.354 -0.16", "Si9 2.365 -0.359 -3.155 -0.16", "Si10 -2.014 -1.821 1.072 -0.30", "Si11 -1.802 3.766 1.080 +0.02", "Si12 -1.802 1.071 3.774 +0.02", "Si13 -3.203 2.420 -0.300 +0.04", "Si14 -0.467 -3.071 -3.065 -0.04", "Si15 -3.205 -0.308 2.429 +0.03", "Si16 2.269 2.402 -0.311 -0.08", "Si17 0.941 3.929 3.936 -0.23"]}, "references": {"O_i(0)": "One O lies between the sites, with 2 Si at 1.61 Å. Of the host's other atoms, these have drawn apart: Si–Si from 2.36 to 3.21 Å."}, "primitive_cell_Å": ["0.0000 2.7221 -2.7221", "-2.7221 -2.7221 0.0000", "0.0000 2.7221 2.7221"], "supercell_matrix": [[-3, -6, -3], [-3, 0, 3], [-3, 0, -3]], "nearest_image_Å": 16.3}, "run_times": ["r²SCAN relaxation in VASP, with core levels, a triplet's single point and Bader charges, 2 runs (217 to 218 atoms): 2,161 to 2,539 s each on 16 vCPUs (AMD EPYC).", "r²SCAN relaxation of the perfect cell in VASP, with core levels and Bader charges (216 atoms): 645 s on 16 vCPUs (AMD EPYC).", "r²SCAN single point in VASP, and its Bader charges in critic2 (216 atoms): 600 s on 16 vCPUs (AMD EPYC).", "r²SCAN single points without a core hole and with each, in VASP, from a semilocal warm-up, 3 runs (216 to 218 atoms): 970 to 3,268 s each on 16 vCPUs (AMD EPYC).", "HSE06 single point without a core hole, in VASP, from a semilocal warm-up, 3 runs (216 to 218 atoms): 1,399 to 2,926 s each on 16 vCPUs (AMD EPYC).", "HSE06 single point with a core hole, in VASP, from a semilocal warm-up, 5 runs (216 to 218 atoms): 1,311 to 2,988 s each on 16 vCPUs (AMD EPYC).", "PBEsol single points without a core hole and with each, in VASP, from a semilocal warm-up, 3 runs (216 to 218 atoms): 415 to 1,178 s each on 16 vCPUs (AMD EPYC, Intel Xeon).", "PBEsol single point without a core hole, in VASP, from a semilocal warm-up (216 atoms): 205 s on 16 vCPUs (AMD EPYC)."]}